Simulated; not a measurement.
{"formula": "Sr2NpO4", "space_group": "Pbam", "property": "relaxed structure and formation energy", "method": {"name": "r²SCAN+U (U = 1 eV on Np)", "program": "dft", "known_error": "On 18 oxides and halides of Np and Pu in our tests, each left out of the fit of its elements' energies, it missed measured formation enthalpies by 0.04 eV per atom on average, but, partly against estimated enthalpies, it put some halides 0.05 to 0.27 too low."}, "notes": ["A learned potential took the relaxation's first steps, and DFT finished it. No distortion of lower symmetry was looked for, except any that an order of spins or orbitals brings, so the crystal may be unstable against one.", "The values with spin–orbit coupling rest on a further run, with no atom moved and the spins started along c. All the others leave it out.", "The hull is built from a list of measured and predicted phases of these elements, in the same method. Most of those were relaxed by a learned potential and then loosely by DFT, which in a few left the potential's cell as it was.", "The energies of the metals with a U, and of O₂, F₂ and Cl₂, each have a shift that is fitted to measured formation enthalpies.", "A label such as O1 counts that element's sites, in the structure's order.", "The formation energy is relative to fcc Sr (ferromagnetic in r²SCAN, unlike the real metal; the moments lower that metal by about 8 meV per Sr atom), Np's fitted energy and O₂'s fitted energy.", "Our list of phases has no other structure of this formula, so none was compared.", "The moments on neptunium are the spins alone, without the orbital moment, which opposes the spin and is usually as large or larger. The real moments on neptunium, and their order, may be quite different, or they may vanish.", "Neptunium has no stable isotope, so this crystal is radioactive.", "The formation energy isn't corrected for spin–orbit coupling.", "In our tests on NpO₂ and PuO₂, the gap in r²SCAN+U was 0.9 to 1.4 eV too narrow (against the measured gaps in McCleskey et al., J. Appl. Phys. 113, 013515, 2013).", "r²SCAN+U can choose the wrong magnetic order, or give one to a crystal that really has none."], "caution": "Some of these results are doubtful; see the notes after them.", "structure": {"cell": {"a": 6.123, "b": 10.397, "c": 3.595}, "sites": [["Sr", "4g", 0.0624, 0.3206, 0], ["Np", "2b", 0, 0, 0.5], ["O", "4g", 0.2266, 0.0438, 0], ["O", "4h", 0.1428, 0.8064, 0.5]], "relaxed_in": "r²SCAN+U (U = 1 eV on Np)", "before_relaxation": {"source": "a calculated one from the Open Quantum Materials Database", "space_group": "Pbam", "cell": {"a": 6.124, "b": 10.393, "c": 3.595}, "sites": [["Sr", "4g", 0.0634, 0.3209, 0], ["Np", "2b", 0, 0, 0.5], ["O", "4g", 0.2297, 0.0438, 0], ["O", "4h", 0.1425, 0.8042, 0.5]]}}, "values": {"formation_energy_eV_per_atom": -3.36, "energy_above_hull_meV_per_atom": 0, "band_gap_eV": 2.1, "gap_is_direct": true, "least_direct_gap_eV": 2.1, "density_g_per_cm3": 6.91, "volume_Å3_per_atom": 16.35, "magnetic_order": "ferromagnetic", "kind_of_order_is_decided_in_this_method": false, "net_moment_μB_per_formula_unit": 3.0, "band_gap_with_spin_orbit_eV": 2.04, "dimensions_of_bonding": 3, "is_polar": false, "nearest_neighbours_Å": {"Np–O": 2.19, "Sr–O": 2.49}, "neighbours": {"Sr": "7 O (6 at 2.49 to 2.66 and 1 at 3.05 Å)", "Np": "6 O (2 at 2.19 and 4 at 2.32 Å) [NpO₆ octahedron, angles 78 to 102°]", "O1": "2 Np at 2.32 Å and 3 Sr (1 at 2.49, 1 at 2.66 and 1 at 3.05 Å)", "O2": "1 Np at 2.19 Å and 4 Sr (2 at 2.55 and 2 at 2.56 Å)"}, "shortest_distances_of_other_pairs_Å": {"Sr–Sr": 3.4, "Np–Np": 3.59, "Sr–Np": 3.73}, "lowest_mixture_of_other_formulas": [{"formula": "SrNpO3", "space_group": "Pnma", "share_of_atoms": 0.714, "formation_energy_eV_per_atom": -3.445, "structure_is_from": "OQMD"}, {"formula": "SrO", "space_group": "Fm-3m", "share_of_atoms": 0.286, "formation_energy_eV_per_atom": -3.05, "structure_is_from": "the Materials Project"}], "energy_above_that_mixture_meV_per_atom": -28}, "notes_on_the_results": {"notes": ["Through its 7 O, Sr shares faces with 2 Sr, edges with 3 Sr and 4 Np, and corners with 6 Sr and 2 Np. Through its 6 O, Np shares edges with 8 Sr and 2 Np, and corners with 4 Sr.", "The relaxed crystal is itself among the listed phases, one from OQMD.", "The magnetic order is undecided, since the lowest states are too close to rank with confidence.", "Occupations of the f shells' natural orbitals, out of 1 for each spin, with U = 1 eV on Np: Np, majority 1.00, 0.99 × 2, 0.18, 0.13, 0.11, 0.00 and minority 0.13, 0.10, 0.08, 0.04, 0.03 × 2, 0.00. These 5f orbitals are found without spin–orbit coupling, which would mix them, so the real states are combinations of them.", "The electrons with a U may settle in several states, and this is the lowest that a search found in this cell.", "The band gap is direct, at the zone-boundary point k = (0.5, 0.5, 0.5). Both edges of the gap belong to the majority spin. Here k is in the reciprocal axes of the conventional cell."]}, "run_times": {"relaxation_and_ground_state": ["The learned potential PET-OMat, first guess at the structure, which DFT may not use (14 atoms): 9 s on 4 vCPUs (Intel Xeon).", "r²SCAN+U single point, 15 runs: from 20 s (14 atoms, 24 k-points, light settings) to 2.0 min (28 atoms, 18 k-points, spin-polarised, light settings) on 4 vCPUs (Intel Xeon), summing to 13 min.", "r²SCAN+U single point, 5 runs (spin-polarised): from 33 s (14 atoms, 162 k-points) to 2.6 min (28 atoms, 90 k-points) on 16 vCPUs (Intel Xeon), summing to 5.4 min.", "r²SCAN+U search for the lowest filling of the orbitals, 2 runs (14 atoms, 18 k-points, spin-polarised, light settings): 29 s to 3.0 min each on 4 vCPUs (Intel Xeon).", "r²SCAN+U relaxation (14 atoms, 48 k-points, spin-polarised, 8 steps): 2.2 min on 16 vCPUs (Intel Xeon).", "r²SCAN+U single point with band energies, 3 runs (14 atoms, 180 k-points, spin-polarised): from 18 s (bands at 28 k-points) to 73 s (bands at 86 k-points) on 16 vCPUs, summing to 2.3 min.", "r²SCAN+U single point with band energies (14 atoms, 24 k-points, bands at 19 k-points, spin-polarised): 66 s on 4 vCPUs (Intel Xeon).", "r²SCAN+U+SOC single point with band energies (14 atoms, 24 k-points, bands at 19 k-points): 2.0 min on 16 vCPUs (Intel Xeon).", "Together these used 4.4 vCPU-hours."]}}